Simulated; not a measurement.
{"formula": "Sc2Pd4Zn3", "space_group": "C2/m", "property": "electric field gradients and quadrupole couplings", "method": {"name": "r²SCAN", "program": "our DFT code", "known_error": "In our tests on 74 crystals, 83 quadrupole couplings of various elements lay typically 10% from the measured ones, and within 25% four times in five, though small ones can be far off."}, "notes": ["The gradients are for atoms at rest. Vzz is the tensor's principal value of largest size. A coupling is the size of eQVzz/h, for the isotope's tabulated quadrupole moment Q (Stone, IAEA, INDC(NDS)-0833, 2021). A site's number counts its element's sites in the structure's order."], "caution": "Some of these results are doubtful; see the notes after them.", "values": {"sites": {"Sc": {"Vzz_1e21_V_per_m2": 1.97, "asymmetry": 0.12, "Vzz_axis": "at 78° to its shortest bond (to Pd)", "isotope": "45Sc", "quadrupole_coupling_size_MHz": 10.5, "highest_NQR_line_MHz": 2.24}, "Pd1": {"Vzz_1e21_V_per_m2": -4.26, "asymmetry": 0.18, "isotope": "105Pd", "quadrupole_coupling_size_MHz": 68.1, "highest_NQR_line_MHz": 20.3}, "Pd2": {"Vzz_1e21_V_per_m2": 4.01, "asymmetry": 0.72, "isotope": "105Pd", "quadrupole_coupling_size_MHz": 64.0, "highest_NQR_line_MHz": 17.7}, "Zn1": {"Vzz_1e21_V_per_m2": -2.81, "asymmetry": 0.2, "isotope": "67Zn", "quadrupole_coupling_size_MHz": 8.29, "highest_NQR_line_MHz": 2.47}, "Zn2": {"Vzz_1e21_V_per_m2": -1.58, "asymmetry": 0.46, "isotope": "67Zn", "quadrupole_coupling_size_MHz": 4.66, "highest_NQR_line_MHz": 1.35}}}, "structure": {"cell": {"a": 8.432, "b": 4.074, "c": 8.337, "beta": 103.23}, "sites": [["Sc", "4i", 0.3197, 0, 0.7773], ["Pd", "4i", 0.0225, 0, 0.3378], ["Pd", "4i", 0.3424, 0, 0.1108], ["Zn", "2a", 0, 0, 0], ["Zn", "4i", 0.3481, 0, 0.441]], "relaxed_in": "r²SCAN", "starting_structure": "a calculated one from the Alexandria database"}, "ground_state": {"method": "r²SCAN", "program": "our DFT code", "energy_above_hull_meV_per_atom": 7, "magnetic_order": "none"}, "notes_on_the_results": {"notes": ["The gradient at Pd1 and Pd2 is what is left of large parts that cancel. In our repeats of gradients over 0.3 × 10²¹ V/m² that passed our other checks, our DFT code's and VASP's sizes differed by over a quarter at 3 of 36 sites of Pd and 12 of 55 of Pt.", "At Pd1, Pd2, Zn1 and Zn2, a coarser mesh of k-points may change the gradient by up to a quarter, or by 0.04 × 10²¹ V/m² where it is small."]}, "run_times": {"this_property": ["Our DFT code, r²SCAN single point with electric field gradients, 2 runs (9 atoms): 19 s (1,296 k-points) and 37 s (2,880 k-points) on 16 vCPUs (AMD EPYC)."]}}